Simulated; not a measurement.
{"material": "amorphous Hf₈₆La₁₄ oxide", "nominal_atomic_percent": {"Hf": 29.35, "La": 4.78, "O": 65.87}, "how_its_cells_were_made": "The learned potential PET-MAD-S 1.6 cooled 6 melts of about 99 atoms (starting temperature 4300 to 4500 K) at 95 to 98 K/ps, with its pressure corrected to DFT's, to 45% of their starting temperature, and then to 300 K in a few ps. VASP, in r²SCAN+rVV10 without spin, then relaxed each glass's atoms and volume at 0 K. Springs kept the hot anions from pairing. So fast a quench leaves more disorder than a real glass has, and the composition may really crystallise or unmix.", "cell": "Number 1 of 6. One cell's values scatter about the glass's.", "atoms_in_the_cell": {"Hf": 29, "La": 4, "O": 64}, "structure": {"method": "A learned potential's quench, last relaxed in r²SCAN+rVV10 by our DFT code.", "cubic_cell_side_angstrom": 10.659, "positions_angstrom": {"Hf": [[5.45, 9.9, 1.07], [9.42, 0.47, 6.5], [5.93, 2.12, 2.76], [8.28, 3.56, 0.19], [6.8, 8.61, 8.68], [1.96, 6.9, 4.51], [1.6, 2.1, 8.36], [3.97, 7.59, 7.1], [6.7, 6.82, 0.75], [9.16, 3.8, 6.34], [1.23, 9.31, 7.81], [3.6, 10.22, 4.05], [1.37, 5.4, 7.49], [4.26, 4.8, 2.14], [9.84, 2.64, 3.07], [5.17, 7.6, 3.73], [4.74, 2.75, 5.76], [0.78, 4.64, 0.06], [0.43, 10.02, 3.14], [9.37, 7.47, 5.69], [1.67, 3.03, 5.07], [9.02, 6.13, 8.89], [4.14, 0.07, 8.72], [7.98, 9.83, 3.1], [6.24, 0.0, 5.96], [6.6, 5.77, 6.62], [7.13, 1.52, 8.77], [10.07, 7.2, 2.38], [7.49, 4.94, 3.6]], "La": [[2.69, 1.81, 1.14], [10.11, 0.05, 10.58], [4.46, 4.27, 9.26], [2.39, 8.29, 0.5]], "O": [[8.44, 6.13, 2.1], [7.66, 6.68, 4.85], [7.99, 4.79, 7.77], [4.44, 0.65, 2.53], [2.89, 2.67, 6.68], [10.62, 6.56, 4.26], [5.09, 6.68, 5.56], [6.15, 10.59, 9.72], [0.65, 6.42, 1.05], [1.74, 0.09, 4.4], [8.57, 1.66, 10.19], [5.27, 9.35, 7.32], [9.43, 4.18, 4.27], [4.26, 0.55, 5.53], [9.53, 8.73, 3.99], [0.42, 6.26, 9.09], [1.85, 5.03, 5.36], [1.92, 4.11, 9.05], [8.39, 2.11, 7.22], [5.24, 4.26, 7.0], [4.84, 2.99, 1.32], [0.5, 3.45, 7.02], [3.13, 8.73, 8.61], [0.05, 0.56, 8.07], [1.34, 10.41, 1.44], [3.43, 6.27, 3.29], [3.49, 1.93, 9.34], [9.49, 0.65, 2.73], [5.63, 3.98, 3.62], [5.68, 6.9, 8.15], [9.71, 4.26, 9.61], [0.92, 1.97, 10.27], [3.45, 8.39, 4.97], [7.74, 3.19, 2.26], [4.13, 8.77, 2.32], [7.59, 5.4, 10.34], [6.53, 3.1, 9.74], [10.23, 9.16, 6.53], [1.35, 8.21, 2.95], [1.73, 7.5, 6.58], [3.72, 10.31, 0.03], [10.02, 5.81, 6.76], [8.1, 10.54, 5.04], [10.21, 1.9, 5.23], [7.32, 4.2, 5.47], [3.26, 5.94, 7.91], [10.11, 3.66, 1.34], [1.12, 2.53, 3.13], [2.43, 0.27, 7.66], [7.73, 10.31, 7.64], [6.92, 0.47, 1.9], [5.64, 8.27, 10.45], [6.27, 1.71, 4.73], [5.98, 6.11, 2.62], [4.87, 5.77, 0.47], [5.51, 1.41, 7.47], [8.17, 7.78, 9.94], [6.75, 8.49, 2.13], [3.47, 2.95, 4.18], [9.5, 9.01, 1.63], [5.9, 9.41, 4.36], [2.52, 4.28, 1.11], [8.05, 7.45, 7.35], [0.7, 9.01, 9.64]]}}, "density": {"method": "The volume that VASP's r²SCAN+rVV10 gave after the learned potential's quench.", "known_error": "It was 4% from the measured density (root mean square) in 45 oxide glasses and dense films.", "g_per_cm3": 9.26}, "thermal_conductivity": {"method": "Calculated by the harmonic theory of Allen and Feldman, in r²SCAN+rVV10 without spin, by our plane-wave PAW DFT code. That relaxed the cell's atoms again at its volume, to 0.003 eV/Å, and found its force constants by perturbation theory, at 500 eV and Γ. They were interpolated to 4×4×4 wavevectors, with the long-ranged forces of the Born charges. A mode's diffusivity sums its couplings to the others by the heat flux, and we gave that sum's delta function a Gaussian's standard deviation of 1.2 meV, which is four spacings of the lower half of the modes. The modes have Bose–Einstein statistics, and the structure is frozen at every temperature. Anharmonicity, the long free paths of sound waves, any electrons' heat and a film's interfaces are left out.", "known_error": "It usually reads low, and it failed its check on films. For about 55 bulk oxide glasses at room temperature, it gave a median 0.8 of the measured value, and 0.65 to 1.1 for eight in ten. About a quarter of those were measured as diffusivities, which we multiplied by our own heat capacities. For 19 oxide and nitride films the median was 0.8 too, but that range was 0.5 to 1.6, and it predicted the changes between one laboratory's films no better than assuming none. In–Zn and In–Ga–Zn oxides read 0.45 to 0.75, and no oxide of Hf or Zr could be checked. Other temperatures are nearly unchecked, and the cold values can be much lower still, as Si₃N₄'s was at 100 K.", "at_300_k_w_per_m_k": 0.856, "along_x_y_and_z_at_300_k_w_per_m_k": [0.918, 0.844, 0.807], "by_temperature_w_per_m_k": {"100 K": 0.416, "150 K": 0.578, "200 K": 0.703, "250 K": 0.793, "300 K": 0.856, "400 K": 0.936, "500 K": 0.979, "600 K": 1.0}}, "dielectric_response": {"method": "Perturbation theory in r²SCAN+rVV10 by our DFT code, on a shifted 2×2×2 mesh, with the ions' part from the harmonic modes at Γ. One soft mode can dominate that part in a cell.", "known_error": "These weren't themselves checked against measurements. In 356 oxide cells both constants were a median 2% above those of a method in VASP, whose static constant erred by about 25% against measured oxides. That one was 1.6 to 1.8 times too high for five of nine films with much La or Zr, and only 0.4 to 0.6 of the four highest measured constants, those of Nb₂O₅, SrTa₂O₆, LaLuO₃ and a bismuth borate.", "electronic_dielectric_constant": 4.4, "static_dielectric_constant": 18.8, "mean_born_charges_e": {"Hf": 4.92, "La": 4.35, "O": -2.5}}, "run_times": ["r²SCAN+rVV10 relaxation, perturbation theory with a field and Allen–Feldman sums in our DFT code (97 atoms): 725 s on 16 vCPUs (AMD EPYC)."]}